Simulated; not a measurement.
{"formula": "CaAl2TeO6", "space_group": "C2/c", "property": "electric field gradients and quadrupole couplings", "method": {"name": "r²SCAN", "program": "dft", "known_error": "In our tests on 74 crystals, 83 quadrupole couplings of various elements lay typically 10% from the measured ones, and within 25% four times in five, though small ones can be far off."}, "notes": ["The gradients are for atoms at rest. Vzz is the tensor's principal value of largest size. A coupling is the size of eQVzz/h, for the isotope's tabulated quadrupole moment Q (Stone, IAEA, INDC(NDS)-0833, 2021). A site's number counts its element's sites in the structure's order.", "Spin–orbit coupling is left out, which can move the gradients at and beside Te. In our tests it moved some heavy elements' by next to nothing, and Bi's in Bi₂Se₃ by over half.", "The remaining notes are on the crystal's structure and ground state.", "The gap in r²SCAN is typically 20 to 30% too narrow, by our tests."], "caution": "Some of these results are doubtful; see the notes after them.", "values": {"sites": {"Ca": {"Vzz_1e21_V_per_m2": 2.43, "asymmetry": 0.46, "isotope": "43Ca", "quadrupole_coupling_size_MHz": 2.4, "highest_NQR_line_MHz": 0.503}, "Al": {"Vzz_1e21_V_per_m2": 2.49, "asymmetry": 0.91, "Vzz_axis": "towards a neighbouring O", "isotope": "27Al", "quadrupole_coupling_size_MHz": 8.83, "highest_NQR_line_MHz": 2.37}, "Te": {"Vzz_1e21_V_per_m2": -39.0, "asymmetry": 0.53}, "O1": {"Vzz_1e21_V_per_m2": 10.5, "asymmetry": 0.36, "isotope": "17O", "quadrupole_coupling_size_MHz": 6.48, "highest_NQR_line_MHz": 1.9}, "O2": {"Vzz_1e21_V_per_m2": 6.37, "asymmetry": 0.13, "isotope": "17O", "quadrupole_coupling_size_MHz": 3.94, "highest_NQR_line_MHz": 1.18}, "O3": {"Vzz_1e21_V_per_m2": 3.85, "asymmetry": 0.37, "isotope": "17O", "quadrupole_coupling_size_MHz": 2.38, "highest_NQR_line_MHz": 0.697}}}, "structure": {"cell": {"a": 10.32, "b": 9.212, "c": 5.808, "beta": 107.35}, "sites": [["Ca", "4e", 0, 0.1003, 0.25], ["Al", "8f", 0.2136, 0.4103, 0.2397], ["Te", "4e", 0, 0.7153, 0.25], ["O", "8f", 0.1054, 0.1307, 0.6658], ["O", "8f", 0.1179, 0.2586, 0.1002], ["O", "8f", 0.191, 0.458, 0.5154]], "relaxed_in": "r²SCAN", "starting_structure": "a calculated one from the Alexandria database"}, "ground_state": {"method": "r²SCAN", "program": "dft", "energy_above_hull_meV_per_atom": 95, "magnetic_order": "none"}, "notes_on_the_results": {"notes": ["By Löwdin's projections, Al's p orbital along the axis of Vzz holds 0.42 electrons, and the two across it 0.41 each on average. These counts move charge from anions to cations, so they compare only between sites with like neighbours, and to about 0.03 electron. In our tests an imbalance of under 0.2 electron followed the gradient poorly.", "Where the asymmetry is near 1, Vzz's sign and axis say little."]}, "run_times": {"this_property": ["r²SCAN single point with electric field gradients (20 atoms, 144 k-points): 9 s on 16 vCPUs (AMD EPYC).", "r²SCAN single point (20 atoms, 144 k-points): 12 s on 16 vCPUs (AMD EPYC).", "Together these used 5.6 vCPU-minutes."]}}